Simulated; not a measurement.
{"formula": "VPt4Zn3", "space_group": "P4/mmm", "property": "electric field gradients and quadrupole couplings", "method": {"name": "r²SCAN", "program": "dft", "known_error": "These runs use the DFT code's usual PAW data, as the ground state did."}, "notes": ["The gradients are for atoms at rest. Vzz is the tensor's principal value of largest size. A coupling is the size of eQVzz/h, for the isotope's tabulated quadrupole moment Q (Stone, IAEA, INDC(NDS)-0833, 2021). A site's number counts its element's sites in the structure's order.", "Spin–orbit coupling is left out, which can move the gradients at and beside Pt. In our tests it moved some heavy elements' by next to nothing, and Bi's in Bi₂Se₃ by over half.", "The gradients are those of the magnetic state, whose order, uneven filling of the orbitals or slight distortion can give a site a gradient or an asymmetry that the structure's symmetry forbids. Where it makes a site's atoms differ, the largest is given. An NQR line leaves out the hyperfine field of that order, which would split it.", "The remaining notes are on the crystal's structure and ground state.", "r²SCAN can give a metal moments that are too large, or that the real one lacks, and can choose the wrong order."], "caution": "Some of these results are doubtful; see the notes after them.", "values": {"sites": {"V": {"Vzz_1e21_V_per_m2": 3.28, "asymmetry": 0.08, "isotope": "51V", "quadrupole_coupling_size_MHz": 4.12, "highest_NQR_line_MHz": 0.882}, "Pt1": {"Vzz_1e21_V_per_m2": 10.7, "asymmetry": 0.36, "Vzz_axis": "along c"}, "Pt2": {"Vzz_1e21_V_per_m2": 18.5, "asymmetry": 0.04, "Vzz_axis": "along c"}, "Zn1": {"Vzz_1e21_V_per_m2": -2.33, "asymmetry": 0.04, "isotope": "67Zn", "quadrupole_coupling_size_MHz": 6.87, "highest_NQR_line_MHz": 2.06}, "Zn2": {"Vzz_1e21_V_per_m2": -1.72, "asymmetry": 0.11, "isotope": "67Zn", "quadrupole_coupling_size_MHz": 5.09, "highest_NQR_line_MHz": 1.52}}}, "structure": {"cell": {"a": 2.822, "c": 14.316}, "sites": [["V", "1a", 0, 0, 0], ["Pt", "2h", 0.5, 0.5, 0.1275], ["Pt", "2h", 0.5, 0.5, 0.3764], ["Zn", "1b", 0, 0, 0.5], ["Zn", "2g", 0, 0, 0.2542]], "relaxed_in": "r²SCAN", "starting_structure": "a calculated one from the Alexandria database"}, "ground_state": {"method": "r²SCAN", "program": "dft", "energy_above_hull_meV_per_atom": 9, "magnetic_order": "antiferromagnetic"}, "notes_on_the_results": {"notes": ["By Löwdin's projections in the DFT code, Pt1's d orbitals hold 9.10 electrons, and dxy + dx²−y² − (dxz + dyz)/2 − dz² is −0.08, with z along the axis of Vzz; Pt2's d orbitals hold 9.31 electrons, and dxy + dx²−y² − (dxz + dyz)/2 − dz² is −0.07, with z along the axis of Vzz. These counts move charge from anions to cations, so they compare only between sites with like neighbours, and to about 0.03 electron. A positive imbalance makes Vzz more positive, but uneven p orbitals, which aren't counted, often outweigh it.", "The gradient at Pt1 and Pt2 is what is left of large parts that cancel.", "At V, Zn1 and Zn2, a coarser mesh of k-points may change the gradient by up to a quarter, or by 0.04 × 10²¹ V/m² where it is small.", "We haven't compared a gradient at Pt1 and Pt2 with measurement, so the known error doesn't cover it."]}, "run_times": {"this_property": ["r²SCAN single point with electric field gradients (16 atoms, 768 k-points, spin-polarised): 2.7 min on 16 vCPUs (Intel Xeon).", "r²SCAN single point with electric field gradients on a coarser k-mesh as a check (16 atoms, 420 k-points, spin-polarised): 59 s on 16 vCPUs (Intel Xeon).", "r²SCAN single point (16 atoms, 648 k-points, spin-polarised): 1.7 min on 16 vCPUs (AMD EPYC).", "Together these used 86 vCPU-minutes."]}}